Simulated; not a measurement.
{"material": "amorphous SiO₂/largely crystalline HfO₂ with an oxide layer of 75% Sr and 25% Mg", "family": "dipole layers between amorphous silica and largely crystalline hafnia", "design": {"dopant": "Mg", "codopant": "Sr", "share": 75}, "added_cations_1e14_per_cm2": {"Mg": 1.81, "Sr": 5.44}, "method": "Learned potentials made this structure. NEP89 quenched the two films, and PET-MAD relaxed them, and then, with every mass set to 25 u, melted the middle of the stack at 5000 K, held it at 3200 K for 4.5 ps, cooled it to 1400 K in 9 ps and then to 100 K, and relaxed it. r²SCAN at 500 eV (PAW, Γ point, dipole correction) then relaxed it for up to 12 steps, towards 0.12 eV/Å. Atoms tagged 0 stayed where the potentials put them, and those tagged 2 moved as one body. The undoped stacks' and crystalline oxides' values were calculated beforehand in the DFT code, with the same PAW files. A threshold shift is the vacuum step of a blank, which is the same stack with a layer of HfO₂, less this stack's.", "check_against_measurements": "This method missed its check: for six elements, differences between mean shifts were 0.32 V off, where 0.25 was allowed and predicting no change gives 0.44. That supports a large change's direction, and not its size. The other quantities are unchecked. Measured with Sr alone, in other stacks: the most negative of five caps of unknown dose (Kirsch et al., Applied Physics Letters, 2008), whose shifts were 0.25 to 0.6 V in size (Sivasubramani et al., VLSI Symposium 2007).", "limits": "There is no silicon channel, gate metal or fixed charge, and the layer was put at the interface by hand. The potentials have no explicit long-range electrostatics. PET-MAD's energies favour large dipoles more than r²SCAN's do, so it probably exaggerates differences between layers. The slab's free faces can set its gap. The melt's height is fixed by an assumed volume for each oxide, which the added thickness mostly repeats.", "note": "This is one small glass. Its step scatters from glass to glass by 0.6 to 1.2 V, depending on the layer, so only the mean of many is a prediction. A state's shares are as the DFT code divides it among the atoms, and another division would give other shares.", "zero_of_the_shifts": "The blank only adds HfO₂ to HfO₂, which should shift nothing, yet its vacuum step lies 0.26 ± 0.05 V from that of the stack with no layer, for an unknown cause. So the zero of these shifts is unsure by about that much, and those from the blank were mostly more negative than the measured ones.", "threshold_shift_of_all_cells_V": {"mean": -1.016, "standard_error": 0.078, "cells": 127, "mean_from_the_stack_with_no_layer": -0.744}, "r2SCAN": {"vacuum_step_hafnia_less_silica_eV": -1.099, "slab_gap_eV": 4.158, "highest_filled_state_shares": {"Si": 0.01, "O": 0.94, "Hf": 0.03, "Sr": 0.01, "Mg": 0.01}, "lowest_empty_state_shares": {"Si": 0.0, "O": 0.39, "Hf": 0.61, "Sr": 0.0, "Mg": 0.0}, "threshold_shift_V": 0.478, "largest_force_left_eV_per_angstrom": 0.065, "dopants": {"Mg": {"effective_coordination_number": 3.28, "oxygen_bond_angstrom": 1.925, "share_of_its_oxygens_on_Si": 0.43, "share_of_its_oxygens_on_Hf": 0.57}, "Sr": {"effective_coordination_number": 6.36, "oxygen_bond_angstrom": 2.586, "share_of_its_oxygens_on_Si": 0.56, "share_of_its_oxygens_on_Hf": 0.62}}, "Si_O_Si_bridges": 41, "oxygens_on_one_Si": 15, "O_O_bonds": 0}, "structure_from_the_learned_potentials": {"cell_angstrom": [10.5, 10.5, 29.0], "elements": "Si O O Si Si O O O O Si O O O Si O Si O Si O O O O Si O Si Si Si Si O O Si O O O Si Si Si Si O O O O Si O O O Si O O O O O O O O Si O O O O O O O O O Si O Si O Si O Si O O O Hf O O Hf O Hf Hf Hf O O Hf Hf O Hf O O O Hf O Hf O O O O O Hf Hf O O Hf O Hf O O O O O O Hf Hf O O Hf O O O O O Hf O Hf O O O Hf O Hf O O O Hf Hf O O Hf O O O O O Sr O O Sr Sr Sr O Mg Sr O O Mg O Sr O", "tags": "0111101011101010110111000111001100110100100001010011111111011110001000012122112121212112222112111121222122111121111221221211222222122112121121211111111111111111", "positions_angstrom": [[6.169, 8.598, 8.54], [3.038, 1.196, 11.891], [9.845, 3.168, 9.795], [0.412, 8.891, 10.623], [0.387, 3.747, 16.527], [3.147, 6.063, 6.781], [2.628, 5.365, 11.173], [7.966, 6.501, 6.037], [5.734, 8.06, 10.027], [7.601, 8.279, 13.637], [0.219, 4.449, 18.228], [3.481, 0.656, 8.2], [6.9, 2.985, 13.969], [1.668, 5.991, 7.471], [4.967, 8.636, 12.509], [1.436, 3.488, 6.172], [1.83, 4.756, 16.44], [1.978, 0.168, 12.629], [7.749, 8.847, 8.731], [2.025, 7.394, 15.919], [4.965, 1.269, 10.23], [1.327, 7.677, 11.176], [9.06, 3.06, 6.517], [9.16, 4.525, 7.162], [2.323, 1.757, 8.388], [10.021, 3.95, 11.181], [7.939, 2.624, 12.81], [1.477, 6.224, 10.485], [2.502, 4.258, 5.158], [5.231, 5.897, 5.381], [9.162, 8.211, 9.116], [8.608, 3.973, 12.056], [0.892, 1.212, 8.91], [1.892, 6.64, 8.95], [5.701, 7.561, 11.608], [0.308, 2.464, 13.654], [6.396, 6.218, 6.524], [2.261, 6.282, 17.028], [6.425, 4.864, 7.462], [9.197, 1.808, 7.551], [8.96, 7.737, 14.428], [5.918, 7.503, 7.38], [6.14, 3.351, 6.885], [2.119, 2.193, 6.836], [5.834, 2.175, 7.954], [2.876, 2.748, 9.578], [3.899, 4.96, 5.808], [5.097, 6.037, 11.608], [10.445, 3.09, 5.577], [4.702, 3.563, 6.136], [9.692, 7.144, 17.475], [4.331, 3.468, 11.668], [0.088, 5.413, 10.758], [0.564, 3.23, 12.23], [7.662, 9.787, 13.136], [3.756, 2.215, 10.832], [7.322, 1.548, 11.844], [9.113, 0.622, 9.88], [7.493, 2.953, 6.002], [3.639, 5.16, 13.633], [9.284, 8.47, 10.81], [0.184, 8.858, 8.98], [2.644, 9.623, 13.602], [9.209, 6.753, 8.368], [0.376, 6.528, 6.55], [5.028, 0.92, 8.619], [0.932, 10.153, 11.46], [9.854, 1.72, 9.033], [5.696, 10.062, 8.119], [9.309, 6.097, 6.92], [1.32, 4.409, 7.531], [3.93, 5.018, 12.044], [7.358, 10.207, 22.024], [7.167, 0.816, 18.604], [2.104, 2.471, 23.789], [5.608, 3.843, 22.314], [7.319, 8.674, 18.114], [9.028, 8.931, 20.131], [3.86, 6.426, 23.417], [9.406, 1.348, 19.542], [2.108, 3.841, 22.316], [3.629, 4.104, 15.338], [9.107, 9.093, 22.317], [1.976, 8.731, 20.195], [5.61, 5.281, 23.84], [7.507, 2.473, 19.718], [0.255, 7.707, 19.49], [7.356, 7.681, 21.832], [0.36, 6.428, 23.417], [0.355, 7.68, 21.832], [9.108, 7.722, 23.79], [5.773, 8.866, 20.185], [2.418, 10.094, 18.617], [5.61, 0.031, 23.84], [8.889, 5.198, 18.107], [5.534, 4.539, 15.702], [6.027, 6.045, 19.28], [9.052, 3.754, 20.107], [2.105, 7.721, 23.792], [0.361, 2.293, 17.32], [2.107, 9.092, 22.318], [7.36, 6.428, 23.416], [3.852, 7.68, 21.833], [4.284, 0.733, 18.964], [0.358, 1.178, 23.414], [0.358, 10.205, 22.026], [0.424, 2.762, 19.418], [1.673, 6.639, 18.501], [2.171, 3.787, 20.162], [9.04, 6.41, 19.772], [0.354, 2.429, 21.83], [2.428, 0.151, 16.756], [3.884, 5.949, 17.2], [5.648, 4.81, 17.666], [7.266, 7.489, 19.821], [9.108, 0.031, 23.84], [3.851, 2.429, 21.831], [8.221, 7.929, 16.376], [0.36, 4.957, 22.027], [2.108, 0.03, 23.841], [0.407, 9.431, 18.32], [5.605, 2.472, 23.786], [3.954, 8.787, 18.058], [5.584, 9.893, 18.206], [2.111, 5.28, 23.842], [3.858, 1.178, 23.415], [9.105, 2.472, 23.786], [3.858, 4.956, 22.027], [5.606, 7.722, 23.788], [9.108, 3.843, 22.314], [6.59, 7.996, 14.929], [7.359, 1.179, 23.413], [3.857, 10.205, 22.027], [7.366, 3.634, 18.015], [1.94, 1.369, 19.503], [5.607, 9.093, 22.316], [3.718, 2.558, 19.642], [7.353, 2.432, 21.83], [5.611, 3.319, 20.121], [8.992, 10.193, 18.54], [9.109, 5.281, 23.84], [8.886, 9.93, 16.505], [7.359, 4.958, 22.024], [3.835, 2.298, 14.87], [0.845, 3.267, 14.921], [3.785, 6.962, 19.661], [9.223, 2.084, 13.754], [7.338, 6.095, 16.954], [0.781, 9.513, 15.522], [7.659, 1.722, 16.027], [5.387, 0.579, 13.158], [9.393, 4.377, 16.164], [8.291, 10.434, 11.393], [4.067, 8.055, 14.778], [1.015, 1.017, 13.634], [7.168, 7.267, 12.391], [3.939, 1.318, 16.517], [4.187, 3.228, 17.705], [7.53, 5.252, 14.48], [5.587, 0.235, 16.368]]}, "structure_after_r2SCAN": {"cell_angstrom": [10.5, 10.5, 29.0], "elements": "Si O O Si Si O O O O Si O O O Si O Si O Si O O O O Si O Si Si Si Si O O Si O O O Si Si Si Si O O O O Si O O O Si O O O O O O O O Si O O O O O O O O O Si O Si O Si O Si O O O Hf O O Hf O Hf Hf Hf O O Hf Hf O Hf O O O Hf O Hf O O O O O Hf Hf O O Hf O Hf O O O O O O Hf Hf O O Hf O O O O O Hf O Hf O O O Hf O Hf O O O Hf Hf O O Hf O O O O O Sr O O Sr Sr Sr O Mg Sr O O Mg O Sr O", "tags": "0111101011101010110111000111001100110100100001010011111111011110001000012122112121212112222112111121222122111121111221221211222222122112121121211111111111111111", "positions_angstrom": [[6.169, 8.598, 8.54], [3.011, 1.308, 11.84], [9.806, 3.198, 9.716], [0.407, 8.913, 10.591], [0.234, 3.899, 16.301], [3.147, 6.063, 6.781], [2.569, 5.351, 11.126], [7.966, 6.501, 6.037], [5.664, 8.095, 9.983], [7.52, 8.409, 13.467], [0.143, 4.633, 17.963], [3.481, 0.656, 8.2], [6.833, 3.166, 13.812], [1.668, 5.991, 7.471], [4.89, 8.665, 12.446], [1.436, 3.488, 6.172], [1.707, 4.886, 16.196], [1.965, 0.258, 12.532], [7.749, 8.847, 8.731], [1.868, 7.514, 15.687], [4.949, 1.297, 10.214], [1.318, 7.702, 11.167], [9.06, 3.06, 6.517], [9.16, 4.525, 7.162], [2.323, 1.757, 8.388], [9.962, 4.028, 11.071], [7.833, 2.754, 12.638], [1.445, 6.254, 10.468], [2.502, 4.258, 5.158], [5.231, 5.897, 5.381], [9.162, 8.207, 9.116], [8.537, 4.091, 11.908], [0.892, 1.212, 8.91], [1.892, 6.64, 8.95], [5.626, 7.601, 11.544], [0.203, 2.51, 13.497], [6.396, 6.218, 6.524], [2.109, 6.413, 16.801], [6.425, 4.864, 7.462], [9.197, 1.808, 7.551], [8.913, 7.926, 14.22], [5.918, 7.503, 7.38], [6.14, 3.351, 6.885], [2.119, 2.193, 6.836], [5.834, 2.175, 7.954], [2.891, 2.797, 9.521], [3.899, 4.96, 5.808], [5.07, 6.068, 11.51], [10.445, 3.09, 5.577], [4.702, 3.563, 6.136], [9.634, 7.379, 17.24], [4.338, 3.539, 11.622], [0.028, 5.487, 10.669], [0.501, 3.304, 12.11], [7.515, 9.917, 12.987], [3.767, 2.287, 10.786], [7.185, 1.689, 11.688], [9.132, 0.618, 9.878], [7.493, 2.953, 6.002], [3.58, 5.335, 13.539], [9.291, 8.472, 10.796], [0.175, 8.862, 8.95], [2.656, 9.769, 13.541], [9.209, 6.753, 8.368], [0.376, 6.528, 6.55], [5.028, 0.92, 8.619], [0.992, 10.188, 11.347], [9.854, 1.72, 9.033], [5.696, 10.062, 8.119], [9.309, 6.097, 6.92], [1.32, 4.409, 7.531], [3.895, 5.077, 11.98], [7.234, 10.532, 21.693], [7.064, 1.1, 18.254], [1.981, 2.796, 23.459], [5.485, 4.168, 21.984], [7.237, 8.966, 17.826], [8.916, 9.223, 19.816], [3.736, 6.751, 23.086], [9.241, 1.59, 19.387], [1.984, 4.166, 21.986], [3.597, 4.263, 15.233], [8.984, 9.418, 21.986], [1.879, 9.015, 19.871], [5.487, 5.606, 23.51], [7.39, 2.722, 19.413], [0.144, 7.982, 19.195], [7.233, 8.006, 21.502], [0.236, 6.753, 23.086], [0.232, 8.005, 21.502], [8.984, 8.047, 23.459], [5.658, 9.174, 19.85], [2.317, 10.365, 18.296], [5.486, 0.356, 23.509], [8.824, 5.427, 17.886], [5.492, 4.816, 15.519], [5.88, 6.337, 19.061], [8.913, 4.049, 19.787], [1.982, 8.046, 23.461], [-0.006, 2.447, 17.119], [1.984, 9.417, 21.988], [7.236, 6.752, 23.085], [3.729, 8.005, 21.503], [4.173, 1.008, 18.6], [0.235, 1.503, 23.084], [0.234, 10.53, 21.696], [0.282, 2.982, 19.19], [1.543, 6.833, 18.27], [2.052, 4.055, 19.845], [8.924, 6.688, 19.513], [0.231, 2.754, 21.5], [2.253, 0.434, 16.459], [3.743, 6.129, 16.985], [5.582, 5.055, 17.48], [7.157, 7.77, 19.509], [8.984, 0.356, 23.51], [3.728, 2.754, 21.5], [8.157, 8.153, 16.149], [0.236, 5.282, 21.696], [1.985, 0.355, 23.51], [0.303, 9.695, 18.02], [5.482, 2.798, 23.455], [3.854, 9.054, 17.689], [5.491, 10.152, 17.881], [1.987, 5.604, 23.511], [3.735, 1.504, 23.084], [8.982, 2.798, 23.455], [3.735, 5.281, 21.696], [5.482, 8.047, 23.458], [8.985, 4.168, 21.984], [6.53, 8.106, 14.765], [7.235, 1.504, 23.082], [3.734, 10.53, 21.696], [7.286, 3.874, 17.731], [1.823, 1.629, 19.203], [5.484, 9.418, 21.985], [3.586, 2.827, 19.317], [7.23, 2.757, 21.499], [5.482, 3.628, 19.753], [8.913, 10.492, 18.247], [8.986, 5.606, 23.51], [8.798, 10.158, 16.221], [7.236, 5.283, 21.694], [3.801, 2.503, 14.617], [0.702, 3.301, 14.779], [3.668, 7.276, 19.342], [9.113, 2.149, 13.553], [7.255, 6.353, 16.816], [0.671, 9.609, 15.278], [7.664, 1.99, 15.807], [5.281, 0.7, 13.22], [9.29, 4.619, 15.906], [8.119, 10.547, 11.285], [3.994, 8.088, 14.673], [0.906, 1.065, 13.473], [7.121, 7.348, 12.263], [3.836, 1.488, 16.228], [4.054, 3.459, 17.376], [7.485, 5.434, 14.254], [5.492, 0.426, 16.012]]}, "run_times": ["melt and quench of 2 cells with the learned potential PET-MAD, 64 runs (160 atoms): 2,063 to 6,401 s each on 4 vCPUs (AMD EPYC, Intel Xeon).", "r²SCAN relaxation, 127 runs (160 atoms): 87 to 799 s each on 16 vCPUs (AMD EPYC, Intel Xeon).", "HSE06 single point, 4 runs (160 atoms): 402 to 529 s each on 16 vCPUs (AMD EPYC)."]}